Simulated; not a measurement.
{"formula": "K4TlBr5", "space_group": "I4/m", "property": "orbital make-up of the electronic states", "method": {"name": "r²SCAN+rVV10, with Löwdin's projections of the states", "program": "our DFT code", "known_error": "In our tests on 61 crystals, our DFT code and VASP agreed within 0.05 eV on a centre and 1 point on a share nine times in ten, but another choice of orbitals often changes a share by 10 to 60% of itself, and typically moves a centre by 0.1 eV, or by 0.3 for an early metal's d and 0.7 for a metal's p."}, "notes": ["Our DFT code projects the states on free atoms' orbitals, made orthogonal by Löwdin's method, and our own script averages over energy, so counts and shares are approximate.", "A shell's centre is the mean energy of the middle 80% of its filled states, over all its element's atoms, and its marks are the means around their 10% and 90% points. Its count includes its share of the bonds, so a formally empty shell has one too.", "Energies are from the valence-band top, and states are counted down to −17 eV. A shell may have gaps between its marks, so its centre is a mean and needn't be a level. Weight in a distant band can pull a mark far out, and the centre too.", "The shares of the highest filled and the lowest empty state are means over any states that are degenerate with them. Those within 0.3 eV can differ, since a flatter band nearby can outweigh that state.", "The rest of the states lies in shells that aren't named, such as most elements' outer s, or in no orbital, as between the atoms. Most metals' empty p shells aren't projected on, so their neighbours' counts and shares take in part of that weight.", "These states are calculated without spin–orbit coupling, which would split Br 4p and Tl 6p.", "The remaining notes are on the crystal's structure and ground state.", "Without spin–orbit coupling, the gap in r²SCAN+rVV10 of a halide of Tl or Pb is typically about 10% too narrow.", "With spin–orbit coupling a gap in r²SCAN+rVV10 is usually too narrow, so it needn't be nearer the real one than the gap without."], "values": {"filled_shells": {"K 3p": {"electrons_per_atom": 6.0, "centre_eV": -12.45, "lower_mark_eV": -12.6, "upper_mark_eV": -12.3}, "Tl 6s": {"electrons_per_atom": 1.9, "centre_eV": -3.51, "lower_mark_eV": -4.6, "upper_mark_eV": -0.3}, "Tl 6p": {"electrons_per_atom": 0.9, "centre_eV": null, "lower_mark_eV": null, "upper_mark_eV": -1.5}, "Br 4p": {"electrons_per_atom": 5.7, "centre_eV": -1.56, "lower_mark_eV": -2.1, "upper_mark_eV": -1.1}}, "shares_within_0.3_eV_of_the_valence_band_top_percent": {"Br 4p": 67, "Tl 6s": 30, "Tl 6p": 1, "the rest": 2}, "shares_within_0.3_eV_of_the_conduction_band_bottom_percent": {"Tl 6p": 79, "Br 4p": 5, "the rest": 15}, "shares_of_the_highest_filled_state_percent": {"Br 4p": 67, "Tl 6s": 31, "the rest": 1}, "shares_of_the_lowest_empty_state_percent": {"Tl 6p": 83, "Br 4p": 4, "the rest": 14}}, "structure": {"cell": {"a": 10.364, "c": 6.553}, "sites": [["K", "8h", 0.2006, 0.398, 0], ["Tl", "2a", 0, 0, 0], ["Br", "2b", 0, 0, 0.5], ["Br", "8h", 0.101, 0.6964, 0]], "relaxed_in": "r²SCAN+rVV10", "starting_structure": "a calculated one from the Alexandria database"}, "ground_state": {"method": "r²SCAN+rVV10", "program": "our DFT code", "energy_above_hull_meV_per_atom": 6, "magnetic_order": "none"}, "notes_on_the_results": {"notes": ["Part of Tl 6p lies far down, among the s bands, which pull its lower mark down to −13.9 eV, and can pull its centre too, which comes out at −3.64 eV, so neither is given as a value.", "The highest energy at which K 3p holds most of the states is −12.23 eV, and the next band begins 2.25 eV above that."]}, "run_times": {"this_property": ["Our DFT code, r²SCAN+rVV10 single point with density of states (10 atoms, 5×5×5 k-mesh, 10×10×10 k-mesh for the density of states): 35 s on 16 vCPUs (Intel Xeon)."]}}